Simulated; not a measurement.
{"formula": "HgBrF5", "space_group": "C2/c", "property": "refractive index and optical absorption", "method": {"name": "r²SCAN+rVV10 by independent particles, moved to HSE06's gap, without excitons, local fields, phonons or spin–orbit coupling", "program": "dft", "known_error": "In our tests on 54 crystals with direct gaps over 1.2 eV, it missed the refractive index measured below the gap by 3% on average, while Abbe numbers were about a quarter too high, and absorption near the edge was often only half the measured."}, "notes": ["Local fields would lower the index and the absorption most for light polarised perpendicular to its chains. If p, d or f levels of Hg form a band edge, spin–orbit coupling mixes them, which can brighten a weak or forbidden transition, though not one that parity forbids, and can shrink the spread between polarisations.", "The onsets share the error of HSE06's gap. In our tests on 150 semiconductors to which it gave 1 to 4 eV, HSE06 missed the measured gap by 0.3 eV on average, and was up to about 1 eV too narrow in ionic ones.", "The remaining notes are on the crystal's structure and ground state.", "The gap of a halide in r²SCAN+rVV10 is typically 25 to 35% too narrow, by our tests."], "structure": {"cell": {"a": 6.313, "b": 7.314, "c": 8.344, "beta": 93.99}, "sites": [["Hg", "4a", 0, 0, 0], ["Br", "4e", 0, 0.4727, 0.25], ["F", "4e", 0, 0.9519, 0.25], ["F", "8f", 0.1395, 0.2879, 0.3751], ["F", "8f", 0.1551, 0.3586, 0.8946]], "relaxed_in": "r²SCAN+rVV10", "starting_structure": "a calculated one from the Alexandria database"}, "values": {"refractive_index_at_long_wavelengths": 1.86, "electronic_permittivity": 3.44, "refractive_index_at_589_nm": 1.9, "refractive_index_at_589_nm_by_polarisation": {"at 30° from a": 1.62, "along b": 1.96, "at 34° from c": 2.08}, "birefringence_at_long_wavelengths": 0.426, "birefringence_at_589_nm": 0.46, "abbe_number": 29, "onset_of_direct_absorption_at_1_per_μm_eV": 4.5, "onset_above_band_gap_eV": 0.87, "onset_of_direct_absorption_at_10_per_μm_eV": 5.48, "direct_absorption_at_589_nm_per_μm": 0, "efficiency_of_an_ideal_solar_cell_0.5_μm_thick_by_direct_absorption_percent": 0.0}, "ground_state": {"method": "r²SCAN+rVV10", "program": "dft", "energy_above_hull_meV_per_atom": 35, "magnetic_order": "none"}, "notes_on_the_results": {"notes": ["Every transition is moved up by 1.40 eV, which makes the least direct gap 3.92 eV, as in HSE06. The band gap in HSE06 is 3.63 eV, and without phonons nothing is absorbed between the two.", "The transition across r²SCAN+rVV10's least direct gap, at Γ, is forbidden or nearly so: its Kane energy 2|p|²/m is under 0.01 eV. The first transition at that point whose mean Kane energy is 1 eV or more lies 2.60 eV higher.", "Direct absorption that is under 1 per μm, but can still matter in a thick piece, begins at the least direct gap of 3.92 eV.", "Some polarisation reaches 1 per μm at 4.29 eV, and each has done so by 4.94 eV. But they don't all reach it at once until 5.09 eV.", "Up to 11 eV, the mean ε₂, smoothed by 0.1 eV, has a peak of 6.2 at 6.6 eV.", "The remaining notes are on the crystal's structure and ground state.", "The crystal's relaxation began in space group P-1 with 14 atoms in the primitive cell, and ended within 0.03 Å of the higher symmetry of space group C2/c."]}, "run_times": {"this_property": ["HSE06 single point with band energies (14 atoms, 60 k-points, bands at 6 k-points): 30 s on 16 vCPUs (Intel Xeon).", "r²SCAN+rVV10 single point with independent-particle optics (14 atoms, 100 k-points, 50-point k-mesh for the optics, 104 bands, k·p interpolation between the k-points): 34 s on 16 vCPUs (Intel Xeon).", "r²SCAN+rVV10 single point with independent-particle optics (14 atoms, 100 k-points, 1 k-point for the optics, 23 empty bands): 13 s on 16 vCPUs (Intel Xeon).", "Together these used 21 vCPU-minutes."]}}